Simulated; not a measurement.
{"formula": "Pd2HfAl", "space_group": "Fm-3m", "property": "relaxed structure and ground state", "method": {"name": "vdW-DF3-opt2", "program": "VASP 6.6.1", "in_general": "The crystal is relaxed with density functional theory in VASP, a plane-wave PAW code, using vdW-DF3-opt2, a nonlocal van der Waals functional, with spin. DFT starts from a learned potential's guess (PET-MAD or PET-OMat) where that lies near the starting structure, and from the starting structure too where the guess goes far. A few collinear magnetic orders are tried wherever a moment survives, and the relaxation keeps the starting symmetry unless such an order lowers it. All this is at 0 K, for perfectly ordered crystals, without zero-point energy, spin–orbit coupling or a Hubbard U. VASP gives the energies, forces and stresses, and our own optimiser moves the atoms and the cell, with the stress corrected for the finite cutoff."}, "structure": {"cell": {"a": 6.383}, "sites": [["Pd", "8c", 0.25, 0.25, 0.25], ["Hf", "4a", 0, 0, 0], ["Al", "4b", 0.5, 0.5, 0.5]], "relaxed_in": "vdW-DF3-opt2", "starting_structure": "a calculated one from the Materials Project", "before_relaxation": {"space_group": "Fm-3m", "cell": {"a": 6.379}, "sites": [["Pd", "8c", 0.25, 0.25, 0.25], ["Hf", "4a", 0, 0, 0], ["Al", "4b", 0.5, 0.5, 0.5]]}}, "values": {"volume_Å3_per_atom": 16.25, "density_g_per_cm3": 10.69, "formation_energy_eV_per_atom": -0.826, "band_gap_eV": 0.0, "magnetic_order": "none"}, "notes_on_the_results": {"notes": ["Relaxed Pd₂HfAl: space group Fm-3m, 4 atoms in the primitive cell, 16.25 Å³ per atom, 10.69 g/cm³", "Neighbours: Pd has 4 Al at 2.76 Å, 4 Hf at 2.76 Å and 6 Pd at 3.19 Å. Hf has 8 Pd at 2.76 Å and 6 Al at 3.19 Å. Al has 8 Pd at 2.76 Å and 6 Hf at 3.19 Å.", "Formation energy: −0.826 eV per atom, from fcc Pd (space group Fm-3m, ferromagnetic in vdW-DF3-opt2, unlike the real metal), hcp Hf (space group P6_3/mmc) and fcc Al (space group Fm-3m).", "Magnetism: no moments. No lower state came from starting with parallel spins.", "Band gap (vdW-DF3-opt2): none, so it is a metal. The density of states at the Fermi level, averaged over about 0.1 eV, is 0.59 per eV per atom."]}, "run_times": {"this_calculation": ["VASP, vdW-DF3-opt2 single point, 3 runs (4 atoms, light settings): from 19 s (7×7×7 k-mesh) to 32 s (7×7×7 k-mesh, spin-polarised) on 16 vCPUs, summing to 78 s.", "The learned potential PET-OMat, finite-difference Hessian to precondition DFT's relaxation, 2 runs (4 atoms): 7 s each on 4 vCPUs (Intel Xeon).", "VASP, vdW-DF3-opt2 relaxation, 2 runs (4 atoms, 3 steps): 54 s (7×7×7 k-mesh) and 2.9 min (12×12×12 k-mesh) on 16 vCPUs (Intel Xeon).", "VASP, vdW-DF3-opt2 single point with band energies (4 atoms, 9×9×9 k-mesh, bands at 72 k-points): 62 s on 16 vCPUs (Intel Xeon).", "Together these used 1.7 vCPU-hours."]}}